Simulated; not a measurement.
{"formula": "La2NiIrGe4", "space_group": "Amm2", "property": "optical response and colour of a metal", "method": {"name": "r²SCAN", "program": "dft", "known_error": "In our tests on 21 metals, its reflectance near 633 nm missed the measured one by 4 percentage points in the median, but by 19 to 28 in copper, TiN and AuAl₂, and in an earlier test by 38 in VN."}, "notes": ["The spectrum is that of independent particles, without local fields or spin–orbit coupling. The free electrons' damping isn't calculated, but taken as 0.1 eV. The transitions between bands are smeared by 0.1 eV, and their lifetimes, which would smooth peaks and dips, are left out.", "A reflectance is a flat surface's at normal incidence, and the colour is that of its mirror reflection in daylight. They and ε are means over polarisations. The film is free-standing and has that mean ε, and the sunlight is AM1.5G. The sphere is far smaller than the wavelength, and a value for a range is a mean over photon energy.", "r²SCAN misplaces the f levels of La, so the transitions from or to them are unreliable.", "The lowest plasmon is taken as the first energy at which ε₁ rises through zero with an ε₂ under 2, or under 5 if that zero is sharp. The strongest peak of energy loss can lie far higher. Over 8 eV ε₁ often grazes zero, so the plasmon can be many eV wide, and another zero could have counted. Its energy hasn't been tested against measurement."], "structure": {"cell": {"a": 4.312, "b": 4.37, "c": 17.081}, "sites": [["La", "2a", 0, 0, 0], ["La", "2b", 0.5, 0, 0.2183], ["Ni", "2a", 0, 0, 0.7896], ["Ir", "2b", 0.5, 0, 0.4268], ["Ge", "2a", 0, 0, 0.3544], ["Ge", "2a", 0, 0, 0.6528], ["Ge", "2b", 0.5, 0, 0.5685], ["Ge", "2b", 0.5, 0, 0.854]], "relaxed_in": "r²SCAN", "starting_structure": "a calculated one from the Open Quantum Materials Database"}, "values": {"unscreened_plasma_energy_of_free_electrons_eV": 4.14, "least_unscreened_plasma_energy_over_polarisations_eV": 2.52, "polarisation_of_plasmon_and_onset": "along a", "lowest_plasmon_eV": 15.16, "interband_onset_eV": null, "reflectance_percent": {"450 nm": 41, "550 nm": 45, "633 nm": 49, "650 nm": 50}, "permittivity_at_633_nm": {"ε1": -0.05, "ε2": 15}, "interband_ε2": {"0.5 eV": 50, "0.75 eV": 34, "1 eV": 27, "1.25 eV": 19, "1.5 eV": 17, "2 eV": 14, "3 eV": 11, "5 eV": 9.5}, "plasmonic_quality_−ε1/ε2_at_633_nm": 0.0, "colour_CIELAB": {"L*": 73, "a*": 2, "b*": 4, "C*": 5}, "sunlight_absorbed_by_an_opaque_piece_percent": 46, "daylight_through_a_10_nm_film_percent": 33, "width_of_hyperbolic_range_eV": 0.0, "absorption_of_a_small_sphere_in_water_um2_per_um3": {"400 to 700 nm": 17, "700 to 1350 nm": 7.2}, "mean_interband_ε2_from_800_to_2500_nm": 27}, "ground_state": {"method": "r²SCAN", "program": "dft", "energy_above_hull_meV_per_atom": 7, "magnetic_order": "none"}, "notes_on_the_results": {"notes": ["The free electrons' plasma energy is 4.14 eV (4.8 along a, 4.7 along b and 2.5 along c). The plasmon is given for light polarised along a, where the crystal conducts best. That polarisation's ε₁ first rises through zero at 2.35 eV, but with an ε₂ of 12 that is too damped to count as a plasmon. The lowest zero that is sharp, or has little loss, is the plasmon at 15.16 eV.", "For light polarised along a, the ε₂ of the transitions between bands is already over 1 at 0.3 eV, the lowest energy that is looked at, so no onset is given. A clear window, in which it stays under 1 just above the plasmon, is looked for only where the plasmon lies under 5 eV.", "At 633 nm, by axis, ε is −3.6 + 15i along a, 0.14 + 12i along b and 3.4 + 18i along c. Depending on the polarisation, it reflects 55% along a, 45% along b and 49% along c, a contrast of 10 points.", "The absorption of a small sphere of it in water has no strong, clear peak between 0.5 and 5 eV, but rises to 50 μm² per μm³ by 5 eV. The sphere's plasmon needs ε₁ near −3.5 and a small ε₂.", "From 4.02 eV to 5.56 eV, ε₁ is negative for one polarisation and positive for another, and that is the widest of several such stretches. But to count as hyperbolic it has to be larger in size than ε₂ in both, and no such range is 0.05 eV wide. Within that stretch it comes nearest at 4.64 eV, where ε is −0.28 + 11i along a, 1.4 + 10i along b and −1.3 + 10i along c."]}, "run_times": {"this_property": ["r²SCAN single point with independent-particle optics (8 atoms, 384 k-points, 192-point k-mesh for the optics, 139 bands, k·p interpolation between the k-points): 2.5 min on 4 vCPUs (AMD EPYC)."]}}